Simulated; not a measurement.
{"formula": "Cs2B12Cl12", "space_group": "R-3", "property": "effective masses", "method": {"name": "r²SCAN without spin–orbit coupling or phonons, as the bare bands' conductivity masses, averaged over each edge's carriers at 300 K", "program": "The DFT code and BoltzTraP2 26.3.1", "known_error": "We have no test on bands as narrow as its holes', whose masses depend strongly on the functional, and whose real carriers often hop as small polarons, while in our tests the electrons' masses of 12 semiconductors were 8% off HSE06's."}, "notes": ["A carrier's mass is the harmonic mean over directions.", "The distance to the next band is the least at one k-point, among the states within 0.1 eV of the edge.", "A density-of-states mass gives the effective density of states at 300 K, and can lie under the conductivity mass where a band isn't parabolic.", "Values are capped at 50 mₑ. A heavier mass is only rough, and the interpolation's noise can make it far too light.", "The remaining notes are on the crystal's structure and ground state.", "The gap in r²SCAN is typically 20 to 30% too narrow, by our tests."], "values": {"electron_mass_mₑ": 1.2, "electron_masses_by_direction_mₑ": {"in the ab plane": 0.97, "along c": 2.1}, "electron_density_of_states_mass_mₑ": 1.0, "effective_density_of_conduction_states_at_300_K_per_cm3": 2.6e+19, "conduction_bottom_at": "Γ", "distance_to_the_next_conduction_band_eV": 0.36, "hole_mass_mₑ": 49, "hole_masses_by_direction_mₑ": {"in the ab plane": 34, "along c": "over 50"}, "hole_density_of_states_mass_mₑ": 11, "effective_density_of_valence_states_at_300_K_per_cm3": 9.3e+20, "valence_top_at": "Γ", "distance_to_the_next_valence_band_eV": 0.03}, "structure": {"cell": {"a": 9.601, "c": 45.964}, "sites": [["Cs", "6c", 0, 0, 0.1266], ["Cs", "6c", 0, 0, 0.2902], ["B", "18f", 0.0214, 0.1166, 0.5294], ["B", "18f", 0.0301, 0.911, 0.9707], ["B", "18f", 0.0349, 0.1876, 0.493], ["B", "18f", 0.0484, 0.8556, 0.007], ["Cl", "18f", 0.0188, 0.7383, 0.1818], ["Cl", "18f", 0.0359, 0.2715, 0.6518], ["Cl", "18f", 0.0436, 0.2409, 0.5601], ["Cl", "18f", 0.0619, 0.8169, 0.9397]], "relaxed_in": "r²SCAN", "starting_structure": "a calculated one from the Materials Project"}, "ground_state": {"method": "r²SCAN", "program": "dft", "energy_above_hull_meV_per_atom": 0, "magnetic_order": "none"}, "notes_on_the_results": {"notes": ["Holes, whose edge lies at Γ: 34.1 mₑ in the ab plane and 330 along c, with a harmonic mean of 48.7. Their density-of-states mass, with all bands and valleys, is 11.1 mₑ. At the edge's own wavevector, the next band lies 0.04 eV lower. Among the states within 0.1 eV of the edge, that vertical distance falls to about 0.03 eV."]}, "run_times": {"this_property": ["r²SCAN single point with band energies, 5 runs (52 atoms, 16 k-points): from 12 s (bands at 9 k-points) to 2.3 min (bands at 320 k-points) on 16 vCPUs (AMD EPYC), summing to 5.9 min.", "BoltzTraP2, band interpolation and Boltzmann transport (52 atoms, 10 bands, 125 irreducible k-points): 3 s on 4 vCPUs (AMD EPYC).", "Together these used 94 vCPU-minutes."]}}